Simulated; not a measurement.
{"formula": "HfFeSb", "space_group": "P-62m", "property": "orbital make-up of the electronic states", "method": {"name": "r²SCAN, with Löwdin's projections of the states", "program": "our DFT code", "known_error": "In our tests on 61 crystals, our DFT code and VASP agreed within 0.05 eV on a centre and 1 point on a share nine times in ten, but another choice of orbitals often changes a share by 10 to 60% of itself, and typically moves a centre by 0.1 eV, or by 0.3 for an early metal's d and 0.7 for a metal's p."}, "notes": ["Our DFT code projects the states on free atoms' orbitals, made orthogonal by Löwdin's method, and our own script averages over energy, so counts and shares are approximate.", "A shell's centre is the mean energy of the middle 80% of its filled states, over all its element's atoms, and its marks are the means around their 10% and 90% points. Its count includes its share of the bonds, so a formally empty shell has one too.", "Energies are from the Fermi level, and states are counted down to −12 eV, or −17 for Hf 5d, Sb 5s and Sb 5p. A shell may have gaps between its marks, so its centre is a mean and needn't be a level. Weight in a distant band can pull a mark far out, and the centre too.", "Densities of states are of both spins, and are converged to about 5%, except beside narrow peaks and in dips. Those at the Fermi level are averaged over about 0.1 eV, so beside a steep edge they take in its tail.", "The rest of the states lies in shells that aren't named, such as most elements' outer s, or in no orbital, as between the atoms. Most metals' empty p shells aren't projected on, so their neighbours' counts and shares take in part of that weight.", "These states are calculated without spin–orbit coupling, which would split Hf 5d and Sb 5p.", "The remaining notes are on the crystal's structure and ground state.", "r²SCAN puts the magnetic metals Cr, Fe and Co too low in energy beside many of their compounds, so one that has been made can seem unstable, most of all where that element is among its competing phases.", "r²SCAN can give a metal moments that are too large, or that the real one lacks, and can choose the wrong order."], "caution": "The crystal's structure or ground state is in some doubt; see the notes after the results.", "values": {"filled_shells": {"Hf 5d": {"electrons_per_atom": 3.4, "centre_eV": -2.94, "lower_mark_eV": -7.6, "upper_mark_eV": -0.8}, "Fe 3d": {"electrons_per_atom": 6.9, "centre_eV": -2.52, "lower_mark_eV": -4.4, "upper_mark_eV": -0.8}, "Sb 5s": {"electrons_per_atom": 1.4, "centre_eV": -11.26, "lower_mark_eV": -12.2, "upper_mark_eV": -8.5}, "Sb 5p": {"electrons_per_atom": 3.7, "centre_eV": -4.72, "lower_mark_eV": -6.7, "upper_mark_eV": -2.4}}, "states_at_the_fermi_level_per_eV_per_atom": 0.42, "mean_states_per_eV_per_atom_in_ranges_from_the_fermi_level": {"−1.5 to 0 eV": 0.6, "−0.3 to 0 eV": 0.33, "0 to 0.3 eV": 0.56, "0 to 1.5 eV": 0.81}, "shares_at_the_fermi_level_percent": {"Fe 3d": 43, "Hf 5d": 42, "Sb 5p": 6, "Sb 5s": 1, "the rest": 8}, "states_at_the_fermi_level_per_eV_per_atom_of_its_element": {"Hf 5d": 0.54, "Fe 3d": 0.55, "Sb 5s": 0.009, "Sb 5p": 0.075}}, "structure": {"cell": {"a": 7.003, "c": 3.849}, "sites": [["Hf", "3f", 0.4079, 0, 0], ["Fe", "3g", 0.7431, 0, 0.5], ["Sb", "1a", 0, 0, 0], ["Sb", "2d", "1/3", "2/3", 0.5]], "relaxed_in": "r²SCAN", "starting_structure": "a guess, made by putting other elements into a known structure and scaling its cell"}, "ground_state": {"method": "r²SCAN", "program": "our DFT code", "energy_above_hull_meV_per_atom": 153, "magnetic_order": "antiferromagnetic"}, "notes_on_the_results": {"notes": ["Within 1.5 eV of the Fermi level the density of states, per eV and atom and averaged over about 0.1 eV, is highest (1.19) at +1.20 eV. Within 1.5 eV of the Fermi level it is lowest (0.28) at −0.25 eV.", "The remaining notes are on the crystal's structure and ground state.", "Another structure of this formula, one from OQMD in space group F-43m, lies 71 meV per atom below the crystal.", "A non-collinear magnetic order, of which none was calculated, is likely to be lower.", "In its magnetic order, a distortion strains the crystal by up to 0.3% and shifts atoms by up to 0.05 Å, which is averaged out in the structure that is given."]}, "run_times": {"this_property": ["Our DFT code, r²SCAN single point with density of states (18 atoms, 135 k-points, 1,020-point k-mesh for the density of states, spin-polarised): 4.3 min on 16 vCPUs (AMD EPYC)."]}}